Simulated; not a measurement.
{"formula": "CoMoF6", "space_group": "R-3", "property": "magnetocrystalline anisotropy and orbital moments", "method": {"name": "r²SCAN with spin–orbit coupling, by second variation with a local stand-in for r²SCAN's exchange–correlation kernel in the spins' response", "program": "dft", "known_error": "On insulators with first-row d³ or high-spin d⁵ ions in our tests, it missed the measured anisotropy by up to 0.35 meV per magnetic atom."}, "notes": ["These values belong to the calculated collinear order, which may well not be the real one, and another order would have others.", "The finest k-mesh has 3,456 points, with 69 empty bands and a smearing of 0.1 eV.", "In the calculated order, spins are opposed in all of the Co–Mo pairs at 3.77 Å and in none of the Co–Co pairs at 5.13 Å. The real crystal's pattern can be another.", "The remaining notes are on the crystal's structure and ground state.", "The gap in r²SCAN+U may be too narrow, but a U on Mo or W can also open a gap in a crystal that is really a metal.", "r²SCAN+U can choose the wrong magnetic order, or give one to a crystal that really has none."], "caution": "Some of these results are doubtful; see the notes after them.", "structure": {"cell": {"a": 5.131, "c": 14.027}, "sites": [["Co", "3a", 0, 0, 0], ["Mo", "3b", 0, 0, 0.5], ["F", "18f", 0.0103, 0.3758, 0.2501]], "relaxed_in": "r²SCAN+U (U = 2.3 eV on Co and 2.7 eV on Mo)", "starting_structure": "a guess, made by putting other elements into another crystal's structure, and relaxing or resizing it with learned potentials"}, "values": {"anisotropy_constant_MJ_per_m3": null}, "ground_state": {"method": "r²SCAN+U", "program": "dft", "energy_above_hull_meV_per_atom": 0, "magnetic_order": "ferrimagnetic", "kind_of_order_is_decided_in_this_method": false}, "notes_on_the_results": {"notes": ["None of the figures below is given as a value, since r²SCAN loses the gap that the crystal has in its ground state.", "Spin–orbit coupling is added to the collinear state by second variation. In r²SCAN the spin moments within atomic spheres are Co 2.63, Mo −1.12 μB. This calculation leaves out the U, so its moments and gap differ from the ground state's. The net spin moment gives μ₀M = 0.11 T. The magnetic atoms are taken to be those of Co and Mo.", "The spins come out lying in the plane at right angles to c. Along c they cost 0.119 meV per magnetic atom more, so K = −0.356 MJ/m³, to within about 0.327 from the k-points and their smearing.", "Orbital moments within atomic spheres, in second variation, with the spins along c and then along a, and positive where parallel to the atom's spin: Co 0.201 and 0.171; Mo −0.109 and −0.111 μB.", "The remaining notes are on the crystal's structure and ground state.", "The magnetic order is undecided, since a last start reached a state below the one that is given, and no other orders were tried there.", "Relaxed from bonds that are long and short in turn from ion to ion, which the starting structure's symmetry forbids, the crystal reaches a state with opposed spins that lies 6.7 meV per Co or Mo atom below the state that is given, with a gap of about 1.7 eV. That shifts atoms by up to 0.05 Å, and the gain includes any tilts or other moves that come with it. So it would distort, and the values are the undistorted crystal's."]}, "run_times": {"this_property": ["r²SCAN single point with force-theorem magnetic anisotropy (8 atoms, 98 k-points, spin-polarised): 26 s on 4 vCPUs (AMD EPYC).", "r²SCAN single point with force-theorem magnetic anisotropy, 2 runs (8 atoms, 432 k-points, spin-polarised): 24 s and 81 s (3,456-point k-mesh for the non-self-consistent bands) on 16 vCPUs (AMD EPYC).", "pymatgen, Ewald sums of magnetic dipoles: 1 s on 4 vCPUs (AMD EPYC).", "Together these used 30 vCPU-minutes."]}}